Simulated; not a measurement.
{"material": "amorphous SiO₂/largely crystalline HfO₂ with an oxide layer of 50% In and 50% Sr", "family": "dipole layers between amorphous silica and largely crystalline hafnia", "design": {"dopant": "Sr", "codopant": "In", "share": 50}, "added_cations_1e14_per_cm2": {"In": 3.63, "Sr": 3.63}, "method": "Learned potentials made this structure. NEP89 quenched the two films, and PET-MAD relaxed them, and then, with every mass set to 25 u, melted the middle of the stack at 5000 K, held it at 3200 K for 4.5 ps, cooled it to 1400 K in 9 ps and then to 100 K, and relaxed it. r²SCAN at 500 eV (PAW, Γ point, dipole correction) then relaxed it for up to 12 steps, towards 0.12 eV/Å. Atoms tagged 0 stayed where the potentials put them, and those tagged 2 moved as one body. The undoped stacks' and crystalline oxides' values were calculated beforehand in the DFT code, with the same PAW files. A threshold shift is the vacuum step of a blank, which is the same stack with a layer of HfO₂, less this stack's.", "check_against_measurements": "This method missed its check: for six elements, differences between mean shifts were 0.32 V off, where 0.25 was allowed and predicting no change gives 0.44. That supports a large change's direction, and not its size. The other quantities are unchecked. No measured shift was compared for In. Measured with Sr alone, in other stacks: the most negative of five caps of unknown dose (Kirsch et al., Applied Physics Letters, 2008), whose shifts were 0.25 to 0.6 V in size (Sivasubramani et al., VLSI Symposium 2007).", "limits": "There is no silicon channel, gate metal or fixed charge, and the layer was put at the interface by hand. The potentials have no explicit long-range electrostatics. PET-MAD's energies favour large dipoles more than r²SCAN's do, so it probably exaggerates differences between layers. The slab's free faces can set its gap. The melt's height is fixed by an assumed volume for each oxide, which the added thickness mostly repeats.", "note": "This is one small glass. Its step scatters from glass to glass by 0.6 to 1.2 V, depending on the layer, so only the mean of many is a prediction. A state's shares are as the DFT code divides it among the atoms, and another division would give other shares.", "zero_of_the_shifts": "The blank only adds HfO₂ to HfO₂, which should shift nothing, yet its vacuum step lies 0.26 ± 0.05 V from that of the stack with no layer, for an unknown cause. So the zero of these shifts is unsure by about that much, and those from the blank were mostly more negative than the measured ones.", "threshold_shift_of_all_cells_V": {"mean": -0.814, "standard_error": 0.07, "cells": 127, "mean_from_the_stack_with_no_layer": -0.549}, "r2SCAN": {"vacuum_step_hafnia_less_silica_eV": -0.203, "slab_gap_eV": 3.35, "highest_filled_state_shares": {"Si": 0.0, "O": 0.93, "Hf": 0.06, "Sr": 0.01, "In": 0.0}, "lowest_empty_state_shares": {"Si": 0.06, "O": 0.58, "Hf": 0.08, "Sr": 0.03, "In": 0.26}, "threshold_shift_V": -1.305, "largest_force_left_eV_per_angstrom": 0.271, "dopants": {"In": {"effective_coordination_number": 4.86, "oxygen_bond_angstrom": 2.138, "share_of_its_oxygens_on_Si": 0.56, "share_of_its_oxygens_on_Hf": 0.44}, "Sr": {"effective_coordination_number": 5.5, "oxygen_bond_angstrom": 2.574, "share_of_its_oxygens_on_Si": 0.54, "share_of_its_oxygens_on_Hf": 0.54}}, "Si_O_Si_bridges": 40, "oxygens_on_one_Si": 16, "O_O_bonds": 0}, "structure_from_the_learned_potentials": {"cell_angstrom": [10.5, 10.5, 29.0], "elements": "Si O O O O O O Si O Si O O Si O Si Si O O O O O O O Si O Si Si Si O Si O O Si O Si O O O Si Si O O O O O O Si Si O O O O O O Si Si O O O O O Si Si O O O O Si O Si O Si O Hf Hf O Hf Hf Hf O O Hf Hf O O Hf Hf O Hf O O O O O O O Hf O Hf Hf O O O Hf O O O O O O Hf O O Hf O O O Hf O O O Hf O O O Hf O Hf O O O O O O O Hf Hf O Hf Hf O O O O Sr In In In Sr O O O O Sr Sr In O O O O O O", "tags": "000101010101000101100110101010011100000101101001111000110010110010111110122221212221221211212122211112212211221111111222222112211121212112212111111111111111111111", "positions_angstrom": [[4.192, 7.309, 6.261], [10.113, 2.678, 6.937], [5.676, 0.878, 5.139], [5.745, 3.915, 11.383], [7.445, 2.252, 6.644], [2.343, 8.057, 10.087], [2.158, 2.069, 6.415], [3.499, 8.535, 11.131], [2.629, 6.923, 6.033], [0.028, 0.656, 11.689], [1.363, 6.406, 8.361], [3.397, 10.052, 11.639], [7.486, 5.762, 8.595], [6.693, 7.176, 8.482], [5.198, 10.013, 5.958], [8.039, 0.36, 9.771], [8.448, 8.192, 6.394], [7.605, 5.222, 10.125], [8.225, 8.377, 11.672], [10.499, 6.681, 5.994], [5.989, 3.708, 5.271], [3.356, 2.811, 10.663], [10.231, 7.616, 10.047], [3.377, 1.341, 7.211], [10.271, 7.156, 12.625], [1.363, 6.176, 6.733], [1.105, 5.563, 15.461], [5.959, 2.256, 6.021], [6.056, 9.019, 12.974], [1.162, 3.162, 7.097], [6.44, 9.789, 6.979], [10.217, 4.403, 12.62], [1.212, 6.949, 9.861], [0.285, 9.529, 11.732], [8.837, 1.728, 7.241], [5.156, 6.067, 5.901], [8.263, 9.516, 8.797], [6.666, 4.734, 7.641], [5.213, 7.354, 9.099], [0.569, 5.742, 12.549], [4.788, 8.552, 5.354], [3.042, 1.04, 14.993], [5.052, 5.933, 9.913], [4.737, 2.256, 7.121], [6.547, 0.525, 10.23], [1.644, 3.34, 8.652], [6.424, 5.077, 6.047], [6.229, 2.501, 15.618], [6.238, 3.904, 14.752], [3.581, 4.244, 12.839], [9.019, 0.704, 11.055], [8.926, 6.031, 7.912], [8.643, 1.626, 8.849], [3.774, 10.405, 6.627], [4.362, 3.18, 11.946], [7.122, 7.856, 12.821], [4.245, 7.67, 7.858], [7.83, 5.786, 5.546], [4.914, 8.45, 10.253], [1.404, 4.589, 6.41], [0.179, 1.236, 13.138], [9.816, 8.213, 11.503], [8.938, 6.659, 6.401], [8.978, 0.225, 6.629], [9.967, 5.442, 15.42], [2.813, 1.052, 8.708], [1.251, 5.746, 11.005], [2.238, 2.166, 9.735], [0.929, 1.572, 10.567], [6.155, 5.394, 10.997], [6.385, 6.454, 12.195], [8.029, 9.513, 7.187], [2.276, 9.032, 18.031], [9.572, 1.389, 23.435], [4.324, 9.222, 22.334], [0.825, 7.783, 23.858], [6.072, 1.387, 23.435], [2.613, 2.422, 16.234], [9.572, 6.638, 23.434], [4.31, 9.198, 20.242], [2.574, 8.106, 22.041], [7.821, 9.225, 22.337], [2.573, 6.635, 23.431], [4.195, 4.121, 20.234], [0.819, 5.342, 23.8], [0.823, 3.972, 22.332], [9.753, 5.541, 19.618], [7.818, 5.345, 23.807], [2.648, 10.371, 19.569], [9.774, 9.701, 18.053], [7.824, 2.537, 23.861], [0.807, 9.294, 20.222], [6.073, 2.858, 22.046], [10.165, 8.231, 16.001], [7.824, 7.786, 23.861], [4.322, 7.783, 23.86], [7.821, 3.975, 22.335], [1.031, 6.594, 19.358], [5.694, 5.02, 16.351], [5.898, 10.399, 19.629], [7.773, 9.641, 20.165], [2.573, 2.855, 22.04], [4.32, 2.534, 23.859], [0.416, 8.131, 17.915], [7.818, 0.096, 23.81], [9.561, 0.136, 21.85], [4.233, 1.213, 20.055], [5.964, 4.31, 18.257], [0.825, 2.534, 23.859], [2.568, 0.131, 21.849], [2.595, 5.287, 19.616], [6.955, 6.416, 16.772], [2.527, 3.682, 18.237], [4.496, 2.712, 18.787], [1.561, 6.022, 13.872], [3.69, 8.79, 15.378], [9.168, 1.889, 19.118], [0.823, 9.222, 22.333], [9.571, 8.11, 22.046], [6.068, 0.135, 21.849], [0.819, 0.093, 23.802], [4.322, 3.973, 22.332], [2.569, 5.381, 21.848], [6.386, 1.778, 18.891], [3.928, 6.374, 18.58], [6.073, 6.635, 23.434], [6.067, 5.384, 21.848], [7.766, 3.218, 18.498], [9.632, 4.201, 18.097], [0.784, 4.152, 20.174], [4.323, 0.092, 23.805], [1.709, 4.076, 15.444], [6.074, 8.108, 22.046], [4.809, 2.907, 16.529], [9.56, 5.385, 21.848], [0.541, 2.742, 18.575], [9.675, 0.037, 19.756], [9.572, 2.859, 22.046], [2.573, 1.386, 23.432], [8.726, 6.954, 15.928], [4.322, 5.341, 23.804], [9.193, 6.898, 18.231], [7.955, 4.517, 20.1], [1.081, 1.208, 19.668], [6.142, 6.41, 19.604], [5.431, 0.126, 11.901], [3.768, 6.071, 13.611], [4.596, 10.461, 16.153], [9.841, 2.919, 14.816], [3.355, 7.612, 12.43], [7.824, 7.408, 14.193], [3.304, 1.178, 17.774], [6.123, 0.994, 15.169], [9.723, 3.576, 10.453], [1.99, 9.698, 13.922], [3.498, 7.613, 17.002], [4.191, 6.009, 15.581], [0.708, 2.024, 16.736], [7.609, 2.812, 16.485], [1.606, 6.582, 16.592], [5.48, 9.633, 17.852], [4.867, 1.874, 12.676]]}, "structure_after_r2SCAN": {"cell_angstrom": [10.5, 10.5, 29.0], "elements": "Si O O O O O O Si O Si O O Si O Si Si O O O O O O O Si O Si Si Si O Si O O Si O Si O O O Si Si O O O O O O Si Si O O O O O O Si Si O O O O O Si Si O O O O Si O Si O Si O Hf Hf O Hf Hf Hf O O Hf Hf O O Hf Hf O Hf O O O O O O O Hf O Hf Hf O O O Hf O O O O O O Hf O O Hf O O O Hf O O O Hf O O O Hf O Hf O O O O O O O Hf Hf O Hf Hf O O O O Sr In In In Sr O O O O Sr Sr In O O O O O O", "tags": "000101010101000101100110101010011100000101101001111000110010110010111110122221212221221211212122211112212211221111111222222112211121212112212111111111111111111111", "positions_angstrom": [[4.192, 7.309, 6.261], [10.113, 2.678, 6.937], [5.676, 0.878, 5.139], [5.9, 3.734, 11.107], [7.445, 2.252, 6.644], [2.307, 8.284, 9.883], [2.158, 2.069, 6.415], [3.461, 8.758, 10.954], [2.629, 6.923, 6.033], [0.16, 0.538, 11.62], [1.363, 6.406, 8.361], [3.506, 10.304, 11.334], [7.486, 5.762, 8.595], [6.693, 7.176, 8.482], [5.198, 10.013, 5.958], [8.06, 0.341, 9.819], [8.448, 8.192, 6.394], [7.649, 5.245, 10.115], [8.273, 8.276, 11.672], [10.499, 6.681, 5.994], [5.989, 3.708, 5.271], [3.332, 2.922, 10.629], [10.246, 7.533, 10.023], [3.377, 1.341, 7.211], [10.397, 7.03, 12.596], [1.363, 6.176, 6.733], [1.477, 5.1, 15.141], [5.959, 2.256, 6.021], [5.981, 8.781, 12.954], [1.162, 3.162, 7.097], [6.44, 9.789, 6.979], [10.495, 4.317, 12.372], [1.294, 7.048, 9.812], [0.327, 9.401, 11.683], [8.837, 1.728, 7.241], [5.156, 6.067, 5.901], [8.263, 9.516, 8.797], [6.666, 4.734, 7.641], [5.213, 7.354, 9.099], [0.825, 5.676, 12.4], [4.788, 8.552, 5.354], [3.416, 0.306, 14.376], [5.087, 5.922, 9.904], [4.737, 2.256, 7.121], [6.633, 0.485, 10.463], [1.644, 3.34, 8.652], [6.424, 5.077, 6.047], [6.599, 1.919, 14.872], [6.922, 3.373, 14.157], [4.018, 4.742, 12.438], [9.141, 0.657, 11.024], [8.926, 6.031, 7.912], [8.643, 1.626, 8.849], [3.774, 10.405, 6.627], [4.432, 3.34, 11.801], [7.179, 7.742, 12.804], [4.245, 7.67, 7.858], [7.83, 5.786, 5.546], [4.914, 8.462, 10.209], [1.404, 4.589, 6.41], [0.391, 1.025, 13.088], [9.861, 8.086, 11.493], [8.938, 6.659, 6.401], [8.978, 0.225, 6.629], [10.314, 5.07, 15.123], [2.813, 1.052, 8.708], [1.523, 5.876, 10.921], [2.263, 2.172, 9.732], [0.974, 1.526, 10.524], [6.168, 5.299, 10.964], [6.441, 6.317, 12.212], [8.029, 9.513, 7.187], [2.695, 8.418, 17.484], [9.919, 0.569, 22.784], [4.671, 8.403, 21.684], [1.172, 6.964, 23.208], [6.42, 0.568, 22.785], [3.007, 1.856, 15.463], [9.919, 5.819, 22.783], [4.673, 8.453, 19.59], [2.921, 7.286, 21.391], [8.169, 8.406, 21.687], [2.92, 5.815, 22.78], [4.521, 3.298, 19.587], [1.167, 4.523, 23.15], [1.17, 3.152, 21.682], [10.133, 4.698, 19.021], [8.165, 4.525, 23.157], [3.031, 9.719, 18.999], [9.969, 8.77, 17.511], [8.171, 1.718, 23.211], [1.133, 8.511, 19.551], [6.42, 2.038, 21.395], [10.865, 7.621, 15.58], [8.171, 6.967, 23.211], [4.669, 6.964, 23.209], [8.168, 3.155, 21.685], [1.373, 5.821, 19.014], [6.192, 4.428, 15.728], [6.241, 9.624, 18.984], [8.078, 8.854, 19.525], [2.92, 2.035, 21.39], [4.668, 1.714, 23.209], [0.941, 7.383, 17.615], [8.165, -0.724, 23.159], [9.908, -0.684, 21.2], [4.612, 0.479, 19.386], [6.345, 3.553, 17.591], [1.172, 1.714, 23.208], [2.916, -0.689, 21.198], [2.977, 4.53, 18.985], [7.441, 5.735, 16.372], [2.914, 2.963, 17.544], [4.873, 1.989, 18.08], [1.853, 5.863, 13.694], [3.854, 8.069, 14.922], [9.549, 1.083, 18.382], [1.17, 8.402, 21.683], [9.919, 7.29, 21.396], [6.415, -0.685, 21.199], [1.167, -0.727, 23.152], [4.67, 3.153, 21.682], [2.917, 4.561, 21.198], [6.745, 0.974, 18.23], [4.354, 5.725, 18.26], [6.42, 5.816, 22.784], [6.414, 4.564, 21.197], [8.125, 2.4, 17.838], [9.994, 3.401, 17.41], [1.148, 3.316, 19.51], [4.67, -0.727, 23.155], [1.994, 3.583, 14.902], [6.421, 7.289, 21.396], [5.195, 2.333, 15.738], [9.908, 4.565, 21.198], [0.938, 1.971, 17.883], [9.98, -0.731, 19.107], [9.92, 2.04, 21.396], [2.92, 0.566, 22.782], [9.172, 6.63, 15.65], [4.67, 4.522, 23.154], [9.64, 6.163, 17.743], [8.331, 3.668, 19.462], [1.412, 0.433, 19.002], [6.629, 5.627, 19.019], [5.388, 0.22, 12.159], [4.088, 6.516, 13.455], [4.947, 9.781, 15.419], [10.031, 2.685, 14.549], [3.16, 7.872, 12.259], [7.982, 7.342, 14.14], [3.745, 0.559, 17.029], [6.373, 0.467, 14.234], [9.662, 3.497, 10.375], [1.661, 9.123, 14.064], [4.145, 7.077, 16.731], [4.712, 5.549, 15.249], [1.165, 1.301, 16.038], [7.921, 1.895, 15.866], [2.094, 5.838, 16.434], [5.71, 8.81, 17.139], [4.686, 2.088, 12.746]]}, "run_times": ["melt and quench of 2 cells with the learned potential PET-MAD, 64 runs (162 atoms): 3,182 to 5,678 s each on 4 vCPUs (AMD EPYC, Intel Xeon).", "r²SCAN relaxation, 128 runs (162 atoms): 132 to 921 s each on 16 vCPUs (AMD EPYC, Intel Xeon).", "HSE06 single point, 4 runs (162 atoms): 503 to 770 s each on 16 vCPUs (AMD EPYC)."]}